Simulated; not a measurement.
{"formula": "NiMn2O4", "space_group": "Imma", "property": "effective masses", "method": {"name": "r²SCAN+U without spin–orbit coupling or phonons, as the bare bands' conductivity masses, averaged over each edge's carriers at 300 K", "program": "The DFT code and BoltzTraP2 26.3.1"}, "notes": ["A carrier's mass is the harmonic mean over directions.", "The distance to the next band is the least at one k-point, among the states within 0.1 eV of the edge.", "A density-of-states mass is that of one band with both spins which would hold as many carriers.", "The moments are held in their order, which a real crystal may have lost at 300 K. Another order, even of nearly the same energy, can halve or double a heavy mass.", "These masses can depend strongly on the U, and with the same U two codes differed by a quarter in one of our tests. Real carriers in such a crystal may hop as small polarons, which are left out.", "Coordinates of k are in the reciprocal axes of the conventional cell.", "The remaining notes are on the crystal's structure and ground state.", "In our tests on oxides, the gap in r²SCAN with a U missed measured ones by 0.5 eV on average, and was about as often too wide as too narrow.", "r²SCAN+U can choose the wrong magnetic order, or give one to a crystal that really has none."], "caution": "Some of these results are doubtful; see the notes after them.", "values": {"electron_mass_mₑ": 0.99, "electron_masses_by_direction_mₑ": {"along b": 0.85, "along a": 0.85, "along c": 1.4}, "electron_density_of_states_mass_mₑ": 1.5, "effective_density_of_conduction_states_at_300_K_per_cm3": 4.6e+19, "conduction_bottom_at": "near k = (0.37, 0.49, 0)", "distance_to_the_next_conduction_band_of_its_spin_eV": 0.0, "distance_to_the_conduction_bottom_of_the_other_spin_eV": 1.31, "hole_mass_mₑ": 3.4, "hole_masses_by_direction_mₑ": {"along a": 2.6, "along b": 2.7, "along c": 8.3}, "hole_density_of_states_mass_mₑ": 2.9, "effective_density_of_valence_states_at_300_K_per_cm3": 1.2e+20, "valence_top_at": "Γ", "distance_to_the_next_valence_band_of_its_spin_eV": 0.15, "distance_to_the_valence_top_of_the_other_spin_eV": 0.17}, "structure": {"cell": {"a": 5.885, "b": 5.921, "c": 8.516}, "sites": [["Ni", "4a", 0, 0, 0], ["Mn", "4c", 0.25, 0.25, 0.25], ["Mn", "4e", 0, 0.25, 0.6149], ["O", "8h", 0, 0.0324, 0.2468], ["O", "8i", 0.2329, 0.25, 0.027]], "relaxed_in": "r²SCAN+U (U = 2.4 eV on Ni and 1.7 eV on Mn)", "starting_structure": "a calculated one from the Materials Project"}, "ground_state": {"method": "r²SCAN+U", "program": "dft", "energy_above_hull_meV_per_atom": 17, "magnetic_order": "ferrimagnetic"}, "notes_on_the_results": {"notes": ["The gap of these bands, 0.55 eV, is well under HSE06's, 1.35, but HSE06 can overstate the gaps of such compounds, so either may be the nearer.", "The real crystal may be a metal, without these band edges.", "The remaining notes are on the crystal's structure and ground state.", "The crystal lies 17 meV per atom above another structure of this formula, one built by analogy with a form of NiAl₂O₄, in space group P4_122."], "on_the_method": {"known_error": "We have no test on magnets or on bands as narrow as its holes', whose masses depend strongly on the functional and the U, and whose real carriers often hop as small polarons."}}, "run_times": {"this_property": ["r²SCAN+U single point with band energies, 7 runs (14 atoms, 245 k-points, spin-polarised): from 9 s (bands at 2 k-points) to 29 s (bands at 285 k-points) on 16 vCPUs (AMD EPYC), summing to 2.5 min.", "BoltzTraP2, band interpolation and Boltzmann transport (14 atoms, 6 bands, 713 irreducible k-points): 32 s on 4 vCPUs (Intel Xeon).", "Together these used 43 vCPU-minutes."]}}